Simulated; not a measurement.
{"formula": "BaYAgSe3", "space_group": "Cmcm", "property": "point defect", "of": {"defect": "La on Ba's site"}, "method": {"name": "HSE06 supercell at one k-point, with the atoms held where r²SCAN+rVV10 left them after a search in PBEsol, and corrected for its size", "program": "VASP 6.6.1, with our DFT code for the band gap and the permittivities, and pydefect 0.10.1 for the correction", "known_error": "Twenty donors' levels were 0.13 eV from measured ones on average, but the eight deeper than 0.1 eV were 0.3 off and the worst 1.2."}, "notes": ["Charges from +1 to −1 were calculated, in a supercell of 48 atoms whose images lie 9.5 Å apart. There, at one mean-value k-point, away from Γ, VASP relaxed nine defect structures with PBEsol, and then, with r²SCAN+rVV10, the best at each charge that the defect held. A relaxation stops, often at its first step in the second functional, once it is predicted to gain under 4 meV more in the first or 8 meV in the second, and that gain is counted. One that runs out of steps may have up to 50 meV left. The size correction (after Kumagai and Oba) uses a static permittivity of 12.8 to 16.5 by axis.", "Only the nearest neighbours are listed, so longer bonds may be left out.", "A shallow level's depth isn't the hybrid's own, since the model takes its mass and permittivity from the study in r²SCAN.", "The remaining notes are on the crystal's structure and ground state.", "r²SCAN+rVV10 puts Cu's and Ag's filled d levels too high, so such a compound's gap is typically 0.6 to 1.1 eV too narrow, and can close."], "caution": "Some of these results are doubtful; see the notes after them.", "values": {"host_band_gap_eV": 2.07, "stable_charges": [1, 0], "transition_levels": [{"charges": "+1/0", "above_valence_band_eV": 2.03, "below_conduction_band_eV": 0.04, "kind": "shallow donor"}]}, "structure": {"cell": {"a": 4.253, "b": 14.098, "c": 10.678}, "sites": [["Ag", "4c", 0, 0.4682, 0.25], ["Ba", "4c", 0, 0.7503, 0.25], ["Y", "4a", 0, 0, 0], ["Se", "4c", 0, 0.0787, 0.25], ["Se", "8f", 0, 0.3629, 0.0494]], "relaxed_in": "r²SCAN+rVV10", "starting_structure": "a measured one from the Crystallography Open Database"}, "ground_state": {"method": "r²SCAN+rVV10", "program": "our DFT code", "energy_above_hull_meV_per_atom": 0, "magnetic_order": "none"}, "notes_on_the_results": {"notes": ["VASP then ran HSE06 on three of the defect's structures and on the perfect cell, with the atoms held. Those are the states that were stable in r²SCAN or might become so, and the hybrid hasn't tested any other charge. The valence-band top is the perfect cell's highest level, moved by r²SCAN's step from its k-point to the true top, and the gap of 2.1 eV is HSE06's by our DFT code.", "As the Fermi level rises through the gap, the defect's charge goes from +1 to 0. (+1/0) is shallow: no deeper state of its electron was found, and a hydrogen-like model with a calculated band mass of 0.67 free-electron masses binds it by roughly 0.04 eV. No negative state was found to be stable in the gap (though the crossing (+1/−1) lies only 0.10 eV inside the conduction band).", "Counting from the valence-band top, the study from r²SCAN+rVV10's energies, in the same gap, has (+1/0) shallow, about 0.04 eV from the conduction-band bottom by a hydrogen-like model.", "At a charge of +1, it has 8 Se at 3.09 to 3.55 Å and 2 Ag at 3.68 to 3.78 Å, where Ba had 8 Se at 3.22 to 3.57 Å and 2 Ag at 3.74 Å.", "Where La has a partly filled d or f shell, its levels are less sure, since its structures and spins are r²SCAN's, and a hybrid too can misplace such a shell. At a charge of −1 the extra electrons spread widely from each of the search's usual starting structures that settled in PBEsol, whose conduction band lies too low. So four distorted starting structures were relaxed again at a k-point where that band lies 0.45 eV higher. None gave a settled structure with those electrons localised in the gap. A DX centre isn't ruled out."]}, "run_times": {"this_property": ["Our DFT code, r²SCAN single point, 2 runs (12 atoms): 15 s (48 k-points) and 25 s (144 k-points) on 4 vCPUs (AMD EPYC).", "Our DFT code, r²SCAN single point with band energies (12 atoms, 48 k-points, bands at 52 k-points): 10 s on 16 vCPUs (AMD EPYC).", "Our DFT code, r²SCAN single point with band energies, 2 runs (12 atoms): 11 s (48 k-points, bands at 8 k-points) and 13 s (81 k-points, bands at 4 k-points) on 4 vCPUs (AMD EPYC).", "Our DFT code, HSE06 single point (12 atoms, 48 k-points): 1.8 min on 16 vCPUs (AMD EPYC).", "Our DFT code, r²SCAN DFPT Γ-point phonons, permittivity and Born charges with their ground state (12 atoms, 81 k-points, further k-points of its own for the field's response): 76 s on 16 vCPUs (AMD EPYC).", "pydefect, finite-size charge corrections, 12 runs: 2 to 3 s each on 4 vCPUs, summing to 31 s.", "Its runs, timed or not, include those on the perfect crystal, and the semilocal search for the defect's structures."]}}